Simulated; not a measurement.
{"formula": "Fe2Ni3Rh4", "space_group": "C2/m", "property": "band gap", "method": {"name": "HSE06, without phonons or spin–orbit coupling", "program": "dft", "known_error": "In our tests HSE06 closed several narrow gaps, of up to 0.3 eV, and an optical one of 0.75 eV. A zero can also be false where the real crystal has a lower symmetry."}, "notes": ["The remaining notes are on the crystal's structure and ground state.", "r²SCAN puts the magnetic metals Cr, Fe and Co too low in energy beside many of their compounds, so one that has been made can seem unstable, most of all where that element is among its competing phases.", "r²SCAN can give a metal moments that are too large, or that the real one lacks, and can choose the wrong order."], "caution": "The crystal's structure or ground state is in some doubt; see the notes after the results.", "values": {"band_gap_eV": 0.0}, "structure": {"cell": {"a": 11.234, "b": 2.659, "c": 7.804, "beta": 103.02}, "sites": [["Fe", "4i", 0.3412, 0, 0.115], ["Ni", "2a", 0, 0, 0], ["Ni", "4i", 0.3292, 0, 0.4431], ["Rh", "4i", 0.001, 0, 0.6666], ["Rh", "4i", 0.3291, 0, 0.7861]], "relaxed_in": "r²SCAN", "starting_structure": "a calculated one from the Alexandria database"}, "ground_state": {"method": "r²SCAN", "program": "dft", "energy_above_hull_meV_per_atom": 82, "band_gap_eV": 0.0, "magnetic_order": "ferromagnetic"}, "notes_on_the_results": {"notes": ["Neither spin has a gap at the Fermi level in HSE06.", "The remaining notes are on the crystal's structure and ground state.", "The ground state leaves out spin–orbit coupling, which is strong on Rh, and can change or remove the moments, and with them the order and any gap."]}, "run_times": {"this_property": ["HSE06 single point with band energies (9 atoms, 144 k-points, bands at 10 k-points, spin-polarised): 1.9 min on 16 vCPUs (Intel Xeon).", "HSE06 single point (9 atoms, 144 k-points, spin-polarised): 97 s on 16 vCPUs (Intel Xeon).", "Together these used 57 vCPU-minutes."]}}